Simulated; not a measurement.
{"formula": "V5MnRu2", "space_group": "I4/mmm", "property": "plasma frequency and Fermi velocity", "method": {"name": "r²SCAN", "program": "The DFT code and BoltzTraP2 26.3.1", "known_error": "In our tests on 28 metals, its plasma frequencies missed the measured ones by 13% in the median and were mostly too high, most of all in the magnets Fe and FeSn, at 1.7 and 2.6 times the measured."}, "notes": ["BoltzTraP2 interpolated the bands from 3053 irreducible k-points. The sums over the Fermi surface are at 300 K, without spin–orbit coupling. The plasma frequency is Drude's, unscreened. All electrons are taken to have one mean free path λ, which isn't calculated. Correlations that make electrons heavier are left out.", "These are the figures of the magnetic order that is given, and can change much with that order.", "The remaining notes are on the crystal's structure and ground state.", "r²SCAN can give a metal moments that are too large, or that the real one lacks, and can choose the wrong order."], "structure": {"cell": {"a": 4.177, "c": 11.885}, "sites": [["V", "2a", 0, 0, 0], ["V", "8g", 0, 0.5, 0.1213], ["Mn", "2b", 0, 0, 0.5], ["Ru", "4e", 0, 0, 0.2509]], "relaxed_in": "r²SCAN", "starting_structure": "a calculated one from the Alexandria database"}, "values": {"plasma_frequency_eV": 4.27, "rms_fermi_velocity_1e5_m_per_s": 3.93, "resistivity_times_mean_free_path_1e-16_ohm_m2": 12.1, "lowest_plasma_frequency_eV": 3.93, "highest_plasma_frequency_eV": 4.43, "resistivity_times_mean_free_path_along_best_axis_1e-16_ohm_m2": 11.5, "resistivity_times_mean_free_path_along_worst_axis_1e-16_ohm_m2": 13.6, "spin_polarisation_of_current_percent": 27}, "ground_state": {"method": "r²SCAN", "program": "dft", "energy_above_hull_meV_per_atom": 35, "magnetic_order": "ferrimagnetic"}, "notes_on_the_results": {"notes": ["The plasma frequency is 4.43 eV in the ab plane and 3.93 along c, with a root mean square of 4.27.", "The resistivity times λ is 11.5 × 10⁻¹⁶ Ω m² in the ab plane and 13.6 along c, with a harmonic mean of 12.1.", "The mean plasma frequency is 2.58 eV for the spin of the positive moments and 3.41 eV for the spin of the negative moments, which add in squares. In these sums the two spins have 0.14 and 0.44 states per eV and atom, with root-mean-square velocities of 4.84 and 3.60 × 10⁵ m/s. With one relaxation time, the current's spin polarisation is 27%, in favour of the spin of the negative moments."]}, "run_times": {"this_property": ["r²SCAN single point with band energies, 14 runs (8 atoms, 864 k-points, spin-polarised): from 14 s (bands at 87 k-points) to 27 s (bands at 591 k-points) on 16 vCPUs (AMD EPYC), summing to 4.8 min.", "BoltzTraP2, band interpolation and Boltzmann transport, 5 runs (8 atoms, 16 bands): from 11 s (87 irreducible k-points) to 92 s (3,053 irreducible k-points) on 4 vCPUs (AMD EPYC), summing to 2.6 min.", "Together these used 88 vCPU-minutes."]}}